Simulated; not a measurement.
{"formula": "FrAsTeO6", "space_group": "P312", "property": "relaxed structure and formation energy", "method": {"name": "r²SCAN", "program": "dft", "known_error": "On oxides and halides in our tests, it missed measured formation enthalpies by 0.07 eV per atom and volumes by 1% on average."}, "notes": ["A learned potential took the relaxation's first steps, and DFT finished it. No distortion of lower symmetry was looked for, except any that an order of spins or orbitals brings, so the crystal may be unstable against one.", "The values with spin–orbit coupling rest on a further run, with no atom moved. All the others leave it out.", "The hull is built from a list of measured and predicted phases of these elements, in the same method. Most of those were relaxed by a learned potential and then loosely by DFT, which in a few left the potential's cell as it was.", "Our list of phases has no other structure of this formula, so none was compared.", "Nearly all the compounds of Fr from which the hull is built are copies of like elements' compounds, so a missing competing phase is likelier than usual.", "Francium has no stable isotope, so this crystal is radioactive.", "The gap in r²SCAN is typically 20 to 30% too narrow, by our tests."], "structure": {"cell": {"a": 5.03, "c": 7.059}, "sites": [["Fr", "1a", 0, 0, 0], ["As", "1d", "1/3", "2/3", 0.5], ["Te", "1f", "2/3", "1/3", 0.5], ["O", "6l", 0.0131, 0.3903, 0.6512]], "relaxed_in": "r²SCAN", "before_relaxation": {"source": "a guess, made by putting other elements into another crystal's structure, with its cell estimated from like compounds, by learned potentials and a fit to DFT's volumes", "space_group": "P312", "cell": {"a": 5.081, "c": 6.953}, "sites": [["Fr", "1a", 0, 0, 0], ["As", "1d", "1/3", "2/3", 0.5], ["Te", "1f", "2/3", "1/3", 0.5], ["O", "6l", 0.0138, 0.3895, 0.6554]]}}, "values": {"formation_energy_eV_per_atom": -1.38, "energy_above_hull_meV_per_atom": 0, "band_gap_eV": 3.57, "gap_is_direct": false, "least_direct_gap_eV": 3.87, "density_g_per_cm3": 5.6, "volume_Å3_per_atom": 17.19, "magnetic_order": "none", "formation_energy_with_spin_orbit_eV_per_atom": -1.372, "band_gap_with_spin_orbit_eV": 3.51, "least_direct_gap_with_spin_orbit_eV": 3.85, "dimensions_of_bonding": 3, "is_polar": false, "nearest_neighbours_Å": {"As–O": 1.85, "Te–O": 1.94, "Fr–O": 3.13}, "neighbours": {"Fr": "6 O at 3.13 Å [6 more O at 3.96 Å]", "As": "6 O at 1.85 Å [AsO₆ octahedron, angles 82 to 99°]", "Te": "6 O at 1.94 Å [TeO₆ octahedron, angles 78 to 99°]", "O": "1 As at 1.85 Å, 1 Te at 1.94 Å (As–O–Te 100°) and 1 Fr at 3.13 Å"}, "lowest_mixture_of_other_formulas": [{"formula": "FrTe2O6", "space_group": "R-3m", "share_of_atoms": 0.5, "formation_energy_eV_per_atom": -1.271, "structure_is_by_analogy": true}, {"formula": "FrAs3O8", "space_group": "C2/c", "share_of_atoms": 0.333, "formation_energy_eV_per_atom": -1.439, "structure_is_by_analogy": true}, {"formula": "FrAsO3", "space_group": "Pbcm", "share_of_atoms": 0.139, "formation_energy_eV_per_atom": -1.601, "structure_is_by_analogy": true}, {"formula": "O2", "space_group": "C2/m", "share_of_atoms": 0.028, "formation_energy_eV_per_atom": -0.028, "structure_is_from": "the Materials Project"}], "energy_above_that_mixture_meV_per_atom": -42}, "notes_on_the_results": {"notes": ["Through its 6 O, As shares edges with 3 Te. Through its 6 O, Te shares edges with 3 As. That count leaves out Fr.", "The formation energy is relative to bcc Fr (a calculated form, as the solid has never been made), black As (not its usual form), trigonal Te and O₂ molecules.", "The relaxed crystal is itself among the listed phases, one built by analogy with a form of CsAsTeO₆.", "No moments survive from a start with parallel spins.", "The band gap is indirect, from a point near k = (0.34, 0.31, 0.32) to Γ. The least direct gap lies at Γ. Here k is in the reciprocal axes of the conventional cell."]}, "run_times": {"relaxation_and_ground_state": ["The learned potential PET-MAD, first guess at the structure, which DFT may not use (9 atoms): 17 s on 4 vCPUs (AMD EPYC).", "r²SCAN single point, 3 runs (9 atoms): from 8 s (294 k-points) to 25 s (81 k-points, spin-polarised) on 4 vCPUs, summing to 41 s.", "r²SCAN relaxation (9 atoms, 81 k-points, 5 steps): 49 s on 4 vCPUs (Intel Xeon).", "r²SCAN single point with band energies, 3 runs (9 atoms, 81 k-points): from 5 s (bands at 15 k-points) to 25 s (bands at 51 k-points) on 4 vCPUs, summing to 48 s.", "r²SCAN+SOC single point with band energies (9 atoms, 48 k-points, bands at 11 k-points): 27 s on 4 vCPUs (AMD EPYC).", "Together these used 12 vCPU-minutes."]}}